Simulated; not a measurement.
{"formula": "Ba(AsF6)(BF4)", "space_group": "Pnma", "property": "phonon spectrum", "method": {"name": "harmonic phonons by finite displacements in r²SCAN", "program": "Our DFT code for the forces and phonopy 4.13 for the interpolation, with our own scripts for the force constants and sums", "known_error": "In our tests of r²SCAN, 11 of 136 crystals with a measured structure had an imaginary mode, and in 7 crystals whose lowest mode was at 20i to 73i cm⁻¹, VASP's lay within 9 cm⁻¹ of it."}, "notes": ["The force constants are from frozen waves at 8 distinct wavevectors, on a superlattice that is at least 12 Å across.", "The LO–TO splitting is from Born charges and ε∞ found by perturbation theory in our DFT code with r²SCAN.", "The optical frequencies at Γ are without the shift of the longitudinal modes.", "The zone's boundary is listed only where a wave doubles the cell.", "The dispersion's lines are in the reciprocal axes of the conventional cell, and run from Γ up to the wave that doubles the primitive cell. A point with * is interpolated, which is least sure for the lowest branches, and can make a real mode imaginary. At ζ = 0 the longitudinal modes have their shift for that direction. Only the lowest and the highest modes are listed, and … stands for the rest.", "A negative frequency is an imaginary one.", "Wavevectors q are in the reciprocal axes of the conventional cell.", "The remaining notes are on the crystal's structure and ground state.", "The gap of a halide in r²SCAN is typically 25 to 35% too narrow, by our tests."], "caution": "Some of these results are doubtful; see the notes after them.", "structure": {"cell": {"a": 10.519, "b": 6.346, "c": 11.949}, "sites": [["Ba", "4c", 0.2372, 0.25, 0.1105], ["B", "4c", 0.3602, 0.25, 0.4281], ["As", "4c", 0.4818, 0.25, 0.8009], ["F", "4c", 0.0773, 0.25, 0.815], ["F", "4c", 0.3245, 0.25, 0.3153], ["F", "4c", 0.3864, 0.25, 0.9202], ["F", "4c", 0.4927, 0.25, 0.4353], ["F", "8d", 0.0757, 0.0552, 0.6368], ["F", "8d", 0.115, 0.5555, 0.2427], ["F", "8d", 0.1888, 0.571, 0.9807]], "relaxed_in": "r²SCAN", "starting_structure": "a calculated one from the Materials Project"}, "values": {"has_imaginary_modes": true, "most_imaginary_frequency_cm-1": -35, "most_imaginary_at": "Γ", "highest_frequency_cm-1": 1137, "optical_frequencies_at_gamma_cm-1": [-35, -30, -22, 19, 24, 28, 32, 38, 39, 40, 41, 41, 44, 45, 48, 51, 51, 54, 54, 56, 56, 58, 59, 60, 61, 62, 64, 65, 65, 65, 74, 74, 76, 78, 78, 78, 78, 83, 84, 85, 92, 92, 95, 113, 119, 122, 128, 128, 128, 136, 136, 140, 140, 142, 148, 151, 156, 226, 226, 227, 227, 227, 227, 228, 228, 237, 238, 238, 238, 335, 335, 341, 341, 342, 342, 342, 344, 347, 348, 349, 349, 353, 354, 354, 354, 354, 354, 354, 355, 374, 376, 378, 380, 381, 381, 381, 383, 388, 389, 393, 395, 525, 525, 526, 526, 528, 529, 529, 529, 530, 532, 533, 533, 543, 544, 546, 547, 559, 561, 565, 580, 656, 658, 659, 659, 660, 662, 671, 673, 674, 674, 683, 683, 717, 720, 730, 736, 800, 801, 802, 803, 1049, 1049, 1049, 1053, 1054, 1054, 1056, 1065, 1066, 1090, 1099, 1112], "highest_longitudinal_frequency_at_gamma_cm-1": 1137, "frequencies_at_zone_boundary_cm-1": {"q = (1/2, 0, 1/2)": [-28, -28, 8, 8, 27, 27, 31, 31, 33, 33, 37, 37, 37, 37, 41, 41, 41, 41, 43, 43, 48, 48, 59, 59, 59, 59, 60, 60, 64, 64, 69, 69, 71, 71, 76, 76, 77, 77, 84, 84, 85, 85, 85, 85, 91, 91, 99, 99, 128, 128, 132, 132, 136, 136, 140, 140, 157, 157, 160, 160, 226, 226, 227, 227, 228, 228, 228, 228, 237, 237, 238, 238, 335, 335, 341, 341, 342, 342, 343, 343, 348, 348, 349, 349, 354, 354, 354, 354, 354, 354, 354, 354, 379, 379, 380, 380, 382, 382, 383, 383, 391, 391, 393, 393, 525, 525, 526, 526, 528, 528, 528, 528, 531, 531, 533, 533, 545, 545, 546, 546, 560, 560, 573, 573, 658, 658, 660, 660, 670, 670, 672, 672, 676, 676, 680, 680, 726, 726, 733, 733, 801, 801, 803, 803, 1049, 1049, 1051, 1051, 1055, 1055, 1060, 1060, 1082, 1082, 1127, 1127], "q = (0, 0, 1/2)": [-28, -28, -13, -13, 19, 19, 26, 26, 28, 28, 32, 32, 42, 42, 43, 43, 44, 44, 47, 47, 52, 52, 60, 60, 61, 61, 63, 63, 63, 63, 65, 65, 71, 71, 76, 76, 78, 78, 81, 81, 83, 83, 86, 86, 97, 97, 102, 102, 126, 126, 128, 128, 136, 136, 140, 140, 146, 146, 173, 173, 226, 226, 227, 227, 227, 227, 228, 228, 237, 237, 238, 238, 335, 335, 341, 341, 342, 342, 343, 343, 348, 348, 349, 349, 354, 354, 354, 354, 354, 354, 355, 355, 375, 375, 379, 379, 383, 383, 385, 385, 390, 390, 395, 395, 525, 525, 526, 526, 528, 528, 529, 529, 531, 531, 533, 533, 544, 544, 547, 547, 559, 559, 574, 574, 657, 657, 659, 659, 662, 662, 673, 673, 675, 675, 688, 688, 719, 719, 739, 739, 801, 801, 803, 803, 1049, 1049, 1053, 1053, 1055, 1055, 1065, 1065, 1090, 1090, 1113, 1113], "q = (1/2, 0, 0)": [-23, -23, -15, -15, 11, 11, 27, 27, 32, 32, 35, 35, 37, 37, 42, 42, 44, 44, 53, 53, 54, 54, 55, 55, 56, 56, 59, 59, 63, 63, 65, 65, 69, 69, 72, 72, 75, 75, 81, 81, 82, 82, 87, 87, 93, 93, 121, 121, 128, 128, 134, 134, 136, 136, 140, 140, 148, 148, 159, 159, 226, 226, 227, 227, 228, 228, 228, 228, 238, 238, 238, 238, 335, 335, 341, 341, 342, 342, 343, 343, 348, 348, 349, 349, 354, 354, 354, 354, 354, 354, 354, 354, 378, 378, 380, 380, 382, 382, 383, 383, 390, 390, 394, 394, 525, 525, 526, 526, 528, 528, 529, 529, 531, 531, 533, 533, 545, 545, 546, 546, 559, 559, 574, 574, 658, 658, 660, 660, 669, 669, 672, 672, 675, 675, 683, 683, 726, 726, 732, 732, 801, 801, 803, 803, 1049, 1049, 1052, 1052, 1055, 1055, 1060, 1060, 1082, 1082, 1124, 1124], "q = (0, 1/2, 1/2)": [-18, -18, 12, 12, 21, 21, 36, 36, 39, 39, 40, 40, 41, 41, 44, 44, 51, 51, 54, 54, 54, 54, 58, 58, 59, 59, 64, 64, 65, 65, 67, 67, 70, 70, 70, 70, 73, 73, 76, 76, 79, 79, 80, 80, 100, 100, 120, 120, 121, 121, 126, 126, 134, 134, 141, 141, 149, 149, 150, 150, 226, 226, 226, 226, 228, 228, 229, 229, 238, 238, 238, 238, 338, 338, 338, 338, 342, 342, 343, 343, 347, 347, 348, 348, 353, 353, 354, 354, 355, 355, 356, 356, 374, 374, 381, 381, 381, 381, 388, 388, 389, 389, 396, 396, 525, 525, 526, 526, 529, 529, 530, 530, 532, 532, 532, 532, 545, 545, 556, 556, 562, 562, 572, 572, 656, 656, 664, 664, 664, 664, 673, 673, 674, 674, 688, 688, 719, 719, 727, 727, 801, 801, 801, 801, 1044, 1044, 1050, 1050, 1057, 1057, 1062, 1062, 1100, 1100, 1107, 1107], "q = (0, 1/2, 0)": [-14, -14, -10, -10, 26, 26, 34, 34, 38, 38, 40, 40, 45, 45, 46, 46, 50, 50, 51, 51, 55, 55, 57, 57, 59, 59, 61, 61, 65, 65, 68, 68, 69, 69, 71, 71, 76, 76, 77, 77, 79, 79, 83, 83, 103, 103, 112, 112, 120, 120, 123, 123, 134, 134, 146, 146, 148, 148, 150, 150, 226, 226, 226, 226, 228, 228, 229, 229, 238, 238, 238, 238, 338, 338, 338, 338, 342, 342, 343, 343, 347, 347, 347, 347, 353, 353, 354, 354, 355, 355, 355, 355, 374, 374, 381, 381, 382, 382, 388, 388, 390, 390, 393, 393, 525, 525, 526, 526, 529, 529, 529, 529, 532, 532, 532, 532, 545, 545, 554, 554, 565, 565, 570, 570, 657, 657, 662, 662, 667, 667, 673, 673, 674, 674, 689, 689, 719, 719, 725, 725, 801, 801, 801, 801, 1044, 1044, 1051, 1051, 1060, 1060, 1060, 1060, 1102, 1102, 1103, 1103], "q = (1/2, 1/2, 1/2)": [-12, -12, -12, -12, 26, 26, 26, 26, 40, 40, 40, 40, 43, 43, 43, 43, 50, 50, 50, 50, 56, 56, 56, 56, 61, 61, 61, 61, 64, 64, 64, 64, 70, 70, 70, 70, 73, 73, 73, 73, 87, 87, 87, 87, 112, 112, 112, 112, 120, 120, 120, 120, 138, 138, 138, 138, 149, 149, 149, 149, 226, 226, 226, 226, 228, 228, 228, 228, 238, 238, 238, 238, 338, 338, 338, 338, 342, 342, 342, 342, 347, 347, 347, 347, 353, 353, 353, 353, 355, 355, 355, 355, 379, 379, 379, 379, 384, 384, 384, 384, 392, 392, 392, 392, 525, 525, 525, 525, 529, 529, 529, 529, 532, 532, 532, 532, 551, 551, 551, 551, 566, 566, 566, 566, 661, 661, 661, 661, 672, 672, 672, 672, 677, 677, 677, 677, 723, 723, 723, 723, 801, 801, 801, 801, 1046, 1046, 1046, 1046, 1058, 1058, 1058, 1058, 1106, 1106, 1106, 1106], "q = (1/2, 1/2, 0)": [-12, -12, -12, -12, 27, 27, 27, 27, 40, 40, 40, 40, 44, 44, 44, 44, 49, 49, 49, 49, 54, 54, 54, 54, 64, 64, 64, 64, 67, 67, 67, 67, 68, 68, 68, 68, 73, 73, 73, 73, 86, 86, 86, 86, 107, 107, 107, 107, 120, 120, 120, 120, 141, 141, 141, 141, 149, 149, 149, 149, 226, 226, 226, 226, 228, 228, 228, 228, 238, 238, 238, 238, 338, 338, 338, 338, 342, 342, 342, 342, 347, 347, 347, 347, 354, 354, 354, 354, 355, 355, 355, 355, 379, 379, 379, 379, 385, 385, 385, 385, 391, 391, 391, 391, 525, 525, 525, 525, 529, 529, 529, 529, 532, 532, 532, 532, 551, 551, 551, 551, 566, 566, 566, 566, 661, 661, 661, 661, 673, 673, 673, 673, 676, 676, 676, 676, 722, 722, 722, 722, 801, 801, 801, 801, 1046, 1046, 1046, 1046, 1059, 1059, 1059, 1059, 1105, 1105, 1105, 1105]}, "dispersion_cm-1": {"(ζ, 0, 0)": {"ζ = 0": [-35, -30, -22, 0, 0, 0, 19, 24, 28, 32, 37, 39, 40, 41, 41, 45, 46, "…", 1066, 1077, 1090, 1099, 1137], "ζ = 1/4*": [-32, -27, -19, 13, 14, 17, 17, 24, 26, 33, 36, 38, 38, 40, 40, "…", 1063, 1079, 1085, 1110, 1134], "ζ = 1/2": [-23, -23, -15, -15, 11, 11, 27, 27, 32, 32, 35, 35, 37, 37, 42, 42, 44, 44, 53, 53, 54, 54, 55, 55, 56, 56, 59, 59, 63, 63, "…", 1052, 1052, 1055, 1055, 1060, 1060, 1082, 1082, 1124, 1124]}, "(0, ζ, 0)": {"ζ = 0": [-35, -30, -22, 0, 0, 0, 19, 24, 28, 32, 37, 39, 40, 41, 42, 45, 45, "…", 1066, 1090, 1099, 1103, 1112], "ζ = 1/4*": [-25, -23, 9, 13, 16, 24, 26, 27, 28, 32, 38, 39, 39, 44, 45, "…", 1066, 1095, 1100, 1102, 1105], "ζ = 1/2": [-14, -14, -10, -10, 26, 26, 34, 34, 38, 38, 40, 40, 45, 45, 46, 46, 50, 50, 51, 51, 55, 55, 57, 57, 59, 59, 61, 61, 65, 65, "…", 1044, 1044, 1051, 1051, 1060, 1060, 1060, 1060, 1102, 1102, 1103, 1103]}, "(0, 0, ζ)": {"ζ = 0": [-35, -30, -22, 0, 0, 0, 19, 24, 28, 32, 37, 39, 40, 41, 41, 45, 45, "…", 1066, 1089, 1090, 1112, 1115], "ζ = 1/4*": [-33, -27, -21, 5, 13, 15, 19, 25, 30, 32, 35, 37, 39, 41, 41, "…", 1066, 1089, 1090, 1112, 1114], "ζ = 1/2": [-28, -28, -13, -13, 19, 19, 26, 26, 28, 28, 32, 32, 42, 42, 43, 43, 44, 44, 47, 47, 52, 52, 60, 60, 61, 61, 63, 63, 63, 63, "…", 1053, 1053, 1055, 1055, 1065, 1065, 1090, 1090, 1113, 1113]}}, "density_of_states": {"bin_width_cm-1": 100, "percent_of_modes": [27, 9, 8, 21, 0, 13, 8, 3, 3, 0, 6, 2], "percent_imaginary": 2.0}, "mean_frequency_cm-1": null, "zero_point_energy_meV_per_atom": null, "vibrational_entropy_J_per_K_mol_atoms": null, "isochoric_heat_capacity_J_per_K_mol_atoms": null}, "ground_state": {"method": "r²SCAN", "program": "our DFT code", "energy_above_hull_meV_per_atom": 0, "magnetic_order": "none"}, "notes_on_the_results": {"notes": ["There are imaginary modes at 8 of the 8 wavevectors that were calculated. The lowest calculated mode is 35i cm⁻¹ at Γ. It has 99% of its kinetic energy on F. F moves furthest. So the crystal would distort at 0 K, unless zero-point motion prevents it. Heat can make such a structure stable, which harmonic phonons can't show.", "The sums over the modes don't count as values, since they need every mode to be real. With every imaginary mode, which is 2.0% of all, taken as a real one of the same size, the sums over the zone give a mean frequency of 362 cm⁻¹, a zero-point energy of 67.4 meV per atom, and at 298 K an entropy of 27.4 and a heat capacity of 18.7 J/(K·mol of atoms). The lowest gap in the spectrum runs from 184 to 226 cm⁻¹."]}, "run_times": {"this_property": ["Our DFT code, r²SCAN single point (52 atoms, 16 k-points): 36 s on 4 vCPUs (AMD EPYC).", "Our DFT code, r²SCAN single point, 195 runs: from 12 s (52 atoms, 16 k-points) to 50 s (104 atoms, 8 k-points) on 16 vCPUs (AMD EPYC), summing to 94 min.", "Our DFT code, r²SCAN DFPT permittivity and Born charges with their ground state (52 atoms, 12 k-points, further k-points of its own for the field's response): 91 s on 4 vCPUs (AMD EPYC 9R45).", "phonopy, phonon spectrum and thermal properties from given force constants (52 atoms): 15 s on 4 vCPUs (AMD EPYC).", "phonopy, phonon density of states from given force constants (52 atoms): 4 s on 4 vCPUs (AMD EPYC).", "phonopy, phonon dispersion from given force constants (52 atoms): 3 s on 4 vCPUs (AMD EPYC).", "Together these used 25 vCPU-hours."]}}